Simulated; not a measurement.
{"formula": "Mg2Au9Zn", "space_group": "P4/mmm", "property": "orbital make-up of the electronic states", "method": {"name": "r²SCAN, with Löwdin's projections of the states", "program": "our DFT code", "known_error": "In our tests on 61 crystals, our DFT code and VASP agreed within 0.05 eV on a centre and 1 point on a share nine times in ten, but another choice of orbitals often changes a share by 10 to 60% of itself, and typically moves a centre by 0.1 eV, or by 0.3 for an early metal's d and 0.7 for a metal's p."}, "notes": ["Our DFT code projects the states on free atoms' orbitals, made orthogonal by Löwdin's method, and our own script averages over energy, so counts and shares are approximate.", "A shell's centre is the mean energy of the middle 80% of its filled states, over all its element's atoms, and its marks are the means around their 10% and 90% points. Its count includes its share of the bonds, so a formally empty shell has one too.", "In our tests against measurement (in arXiv:1505.05245 and arXiv:2007.11150), r²SCAN put the d states of Zn and Cd 1.6 to 3.2 eV too high.", "Energies are from the Fermi level, and states are counted down to −12 eV, or −17 for Zn 3d. A shell may have gaps between its marks, so its centre is a mean and needn't be a level. Weight in a distant band can pull a mark far out, and the centre too.", "Densities of states are of both spins, and are converged to about 5%, except beside narrow peaks and in dips. Those at the Fermi level are averaged over about 0.1 eV, so beside a steep edge they take in its tail.", "These states are calculated without spin–orbit coupling, which would split Au 5d."], "caution": "Some of these results are doubtful; see the notes after them.", "values": {"filled_shells": {"Au 5d": {"electrons_per_atom": 9.8, "centre_eV": -4.82, "lower_mark_eV": -6.6, "upper_mark_eV": -3.0}, "Zn 3d": {"electrons_per_atom": 10.0, "centre_eV": -7.87, "lower_mark_eV": -8.1, "upper_mark_eV": -6.9}}, "states_at_the_fermi_level_per_eV_per_atom": 0.3, "mean_states_per_eV_per_atom_in_ranges_from_the_fermi_level": {"−1.5 to 0 eV": 0.24, "−0.3 to 0 eV": 0.32, "0 to 0.3 eV": 0.31, "0 to 1.5 eV": 0.27}, "shares_at_the_fermi_level_percent": {"Au 5d": 24, "the rest": 76}, "states_at_the_fermi_level_per_eV_per_atom_of_its_element": {"Au 5d": 0.095, "Zn 3d": 0.003}}, "structure": {"cell": {"a": 4.092, "c": 12.254}, "sites": [["Mg", "2g", 0, 0, 0.3317], ["Au", "1c", 0.5, 0.5, 0], ["Au", "2e", 0, 0.5, 0.5], ["Au", "2h", 0.5, 0.5, 0.3317], ["Au", "4i", 0, 0.5, 0.1641], ["Zn", "1a", 0, 0, 0]], "relaxed_in": "r²SCAN", "starting_structure": "a calculated one from the Alexandria database"}, "ground_state": {"method": "r²SCAN", "program": "our DFT code", "energy_above_hull_meV_per_atom": 23, "magnetic_order": "none"}, "notes_on_the_results": {"notes": ["Within 1.5 eV of the Fermi level the density of states, per eV and atom and averaged over about 0.1 eV, is highest (0.35) at −0.55 eV. Within 1.5 eV of the Fermi level it is lowest (0.13) at −1.15 eV.", "The rest of the states lies in shells that aren't named, such as most elements' outer s, or in no orbital, as between the atoms. At the Fermi level it is so large that the named shells are a poor description. Most metals' empty p shells aren't projected on, so their neighbours' counts and shares take in part of that weight."]}, "run_times": {"this_property": ["Our DFT code, r²SCAN single point with density of states (12 atoms, 243 k-points, 1,536-point k-mesh for the density of states): 40 s on 16 vCPUs (Intel Xeon)."]}}